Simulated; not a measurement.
{"formula": "CuGaTeS", "space_group": "Cc", "property": "refractive index and optical absorption", "method": {"name": "r²SCAN by independent particles, moved to HSE06's gap, without excitons, local fields, phonons or spin–orbit coupling", "program": "dft", "known_error": "In our tests on 54 crystals with direct gaps over 1.2 eV, it missed the refractive index measured below the gap by 3% on average, while Abbe numbers were about a quarter too high, and absorption near the edge was often only half the measured."}, "notes": ["If p, d or f levels of Te form a band edge, spin–orbit coupling mixes them, which can shrink the spread between polarisations.", "The onsets share the error of HSE06's gap. In our tests on 80 compounds of Cu or Ag, HSE06 missed the measured gap by 0.35 eV on average, and was usually too narrow.", "The remaining notes are on the crystal's structure and ground state.", "r²SCAN puts Cu's and Ag's filled d levels too high, so such a compound's gap is typically 0.6 to 1.1 eV too narrow, and can close."], "caution": "Some of these results are doubtful; see the notes after them.", "structure": {"cell": {"a": 8.021, "b": 8.024, "c": 6.854, "beta": 124.91}, "sites": [["Cu", "4a", 0, 0.1517, 0], ["Ga", "4a", 0.0434, 0.3916, 0.4997], ["Te", "4a", 0.1457, 0.1189, 0.7502], ["S", "4a", 0.1525, 0.3752, 0.2495]], "relaxed_in": "r²SCAN", "starting_structure": "a calculated one from the Open Quantum Materials Database"}, "values": {"refractive_index_at_long_wavelengths": 2.93, "electronic_permittivity": 8.58, "refractive_index_at_589_nm": 3.43, "refractive_index_at_589_nm_by_polarisation": {"at 45° from a": 3.35, "along b": 3.42, "at 10° from c": 3.5}, "birefringence_at_long_wavelengths": 0.019, "birefringence_at_589_nm": 0.153, "abbe_number": null, "onset_of_direct_absorption_at_1_per_μm_eV": 1.79, "onset_above_band_gap_eV": 0.16, "onset_of_direct_absorption_at_10_per_μm_eV": 2.53, "direct_absorption_at_589_nm_per_μm": 4.0, "efficiency_of_an_ideal_solar_cell_0.5_μm_thick_by_direct_absorption_percent": 25.7}, "ground_state": {"method": "r²SCAN", "program": "dft", "energy_above_hull_meV_per_atom": 40, "magnetic_order": "none"}, "notes_on_the_results": {"notes": ["Every transition is moved up by 0.70 eV, which makes the least direct gap 1.63 eV, as in HSE06. That is also its band gap.", "The transition across r²SCAN's least direct gap, at Γ, is allowed: its Kane energy 2|p|²/m is 2.1 eV, as a mean over polarisations.", "Some polarisation reaches 1 per μm at 1.66 eV, and at 1.87 eV all of them do, a spread of 0.21 eV.", "Up to 9 eV, the mean ε₂, smoothed, has peaks of 9.0 at 2.9 eV and 11 at 5.7 eV.", "Light of 589 nm lies above the direct gap, so the index there is the real part of a complex one, which we haven't tested and which can change fast with the wavelength. The mean index rises by 0.5569 from 656 to 486 nm, for an Abbe number of 4.4, which doesn't count, since the crystal absorbs at or near those wavelengths.", "Sunlight (AM1.5G) offers 24.6 mA/cm² above the band gap of 1.63 eV, of which a film 500 nm thick on a mirror, with no reflection at its front, absorbs 21.1. With only the radiative loss of a perfect absorber with that gap, a film's efficiency would be 25.7%.", "Spin–orbit coupling, which is left out, narrows the least direct gap by 0.08 eV, and may move the onsets by as much."]}, "run_times": {"this_property": ["HSE06 single point with band energies (8 atoms, 80 k-points, bands at 4 k-points): 3.4 min on 16 vCPUs (Intel Xeon).", "r²SCAN single point with independent-particle optics, 2 runs (8 atoms, 180 k-points): 21 s (1 k-point for the optics, 13 empty bands) and 8.9 min (35 empty bands) on 4 vCPUs (AMD EPYC).", "Together these used 91 vCPU-minutes."]}}